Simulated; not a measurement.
{"formula": "Zr4GaC2P", "space_group": "P-6m2", "property": "optical response and colour of a metal", "method": {"name": "r²SCAN", "program": "dft", "known_error": "In our tests on 21 metals, its reflectance near 633 nm missed the measured one by 4 percentage points in the median, but by 19 to 28 in copper, TiN and AuAl₂, and in an earlier test by 38 in VN."}, "notes": ["The spectrum is that of independent particles, without local fields or spin–orbit coupling. The free electrons' damping isn't calculated, but taken as 0.1 eV. The transitions between bands are smeared by 0.1 eV, and their lifetimes, which would smooth peaks and dips, are left out.", "A reflectance is a flat surface's at normal incidence, and the colour is that of its mirror reflection in daylight. They and ε are means over polarisations. The film is free-standing and has that mean ε, and the sunlight is AM1.5G. The sphere is far smaller than the wavelength, and a value for a range is a mean over photon energy.", "The lowest plasmon is taken as the first energy at which ε₁ rises through zero with an ε₂ under 2, or under 5 if that zero is sharp. The strongest peak of energy loss can lie far higher. Over 8 eV ε₁ often grazes zero, so the plasmon can be many eV wide, and another zero could have counted. Its energy hasn't been tested against measurement."], "values": {"unscreened_plasma_energy_of_free_electrons_eV": 3.73, "least_unscreened_plasma_energy_over_polarisations_eV": 1.41, "polarisation_of_plasmon_and_onset": "across c", "lowest_plasmon_eV": 18.5, "interband_onset_eV": null, "reflectance_percent": {"450 nm": 43, "550 nm": 44, "633 nm": 44, "650 nm": 45}, "permittivity_at_633_nm": {"ε1": 7.2, "ε2": 14}, "interband_ε2": {"0.5 eV": 13, "0.75 eV": 18, "1 eV": 20, "1.25 eV": 20, "1.5 eV": 20, "2 eV": 15, "3 eV": 14, "5 eV": 9.3}, "colour_CIELAB": {"L*": 72, "a*": 0, "b*": 1, "C*": 1}, "sunlight_absorbed_by_an_opaque_piece_percent": 51, "daylight_through_a_10_nm_film_percent": 28, "width_of_hyperbolic_range_eV": 0.0, "absorption_of_a_small_sphere_in_water_um2_per_um3": {"400 to 700 nm": 14, "700 to 1350 nm": 5.8}, "mean_interband_ε2_from_800_to_2500_nm": 19}, "structure": {"cell": {"a": 3.408, "c": 13.061}, "sites": [["Zr", "2g", 0, 0, 0.3634], ["Zr", "2h", "1/3", "2/3", 0.1684], ["Ga", "1a", 0, 0, 0], ["C", "2i", "2/3", "1/3", 0.2633], ["P", "1d", "1/3", "2/3", 0.5]], "relaxed_in": "r²SCAN", "starting_structure": "a calculated one from the Open Quantum Materials Database"}, "ground_state": {"method": "r²SCAN", "program": "dft", "energy_above_hull_meV_per_atom": 51, "magnetic_order": "none"}, "notes_on_the_results": {"notes": ["The free electrons' plasma energy is 3.73 eV (4.5 across c and 1.4 along c). The plasmon is given for light polarised across c, where the crystal conducts best. That polarisation's ε₁ first rises through zero at 1.03 eV, but with an ε₂ of 22 that is too damped to count as a plasmon. The lowest zero that is sharp, or has little loss, is the plasmon at 18.50 eV.", "Up to 8 eV, the mean ε₂ of the transitions between bands has a local peak of 21 at 1.3 eV. For light polarised across c, the ε₂ of the transitions between bands is already over 1 at 0.3 eV, the lowest energy that is looked at, so no onset is given. A clear window, in which it stays under 1 just above the plasmon, is looked for only where the plasmon lies under 5 eV.", "At 633 nm, depending on the polarisation, it reflects 42% across c and 48% along c, a contrast of 5 points by the unrounded values.", "The absorption of a small sphere of it in water has no strong, clear peak between 0.5 and 5 eV, but rises to 48 μm² per μm³ by 5 eV. The sphere's plasmon needs ε₁ near −3.5 and a small ε₂.", "From 6.07 eV to 6.82 eV, ε₁ is negative for one polarisation and positive for another, and that is the widest of several such stretches. But to count as hyperbolic it has to be larger in size than ε₂ in both, and no such range is 0.05 eV wide. Within that stretch it comes nearest at 6.48 eV, where ε is 0.65 + 6.9i across c and −0.66 + 9.2i along c."]}, "run_times": {"this_property": ["r²SCAN single point with independent-particle optics (8 atoms, 676 k-points, 98 bands, k·p interpolation between the k-points): 61 s on 4 vCPUs (AMD EPYC)."]}}